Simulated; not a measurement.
{"formula": "Sc5CoAg2", "space_group": "Pbam", "property": "relaxed structure and formation energy", "method": {"name": "r²SCAN", "program": "dft", "known_error": "On magnetic metals in our tests, it missed measured formation enthalpies by 0.08 eV per atom and volumes by 2% on average. Its competing phases and elements may have used any of our builds. Put on one zero, their energies agreed within 0.13 meV per atom in nine of ten, but about one magnetic run in fifty ended in another state."}, "notes": ["A learned potential took the relaxation's first steps, and DFT finished it. No distortion of lower symmetry was looked for, except any that an order of spins or orbitals brings, so the crystal may be unstable against one.", "The hull is built from a list of measured and predicted phases of these elements, in the same method. Most of those were relaxed by a learned potential and then loosely by DFT, which in a few left the potential's cell as it was.", "In our tests the cohesive energies of 22 transition metals missed by 0.4 eV per atom on average, and a compound carries its elements' errors in proportion.", "The states at the Fermi level are averaged over about 0.1 eV.", "A label such as Sc1 counts that element's sites, in the structure's order.", "The formation energy is relative to hcp Sc (ferromagnetic in r²SCAN, unlike the real metal; the moments lower that metal by about 40 meV per Sc atom), ferromagnetic fcc Co (lower in r²SCAN than its usual form) and fcc Ag.", "Our list of phases has no other structure of this formula, so none was compared.", "r²SCAN puts the magnetic metals Cr, Fe and Co too low in energy beside many of their compounds, so one that has been made can seem unstable, most of all where that element is among its competing phases. In our tests, the formation energies of CoSb, Co₂P, Zr₂Co, HfCo₂, FeGe, FeSi and Cr₃Si lay about 0.1 to 0.2 eV per atom above measured ones, but those of Pt's alloys with Cr or Fe (CrPt₃, FePt, FePt₃ and Fe₃Pt) lay about as far below.", "A non-collinear magnetic order, of which none was calculated, may be lower.", "r²SCAN can give a metal moments that are too large, or that the real one lacks, and can choose the wrong order."], "caution": "Some of these results are doubtful; see the notes after them.", "values": {"formation_energy_eV_per_atom": -0.183, "energy_above_hull_meV_per_atom": 47, "cohesive_energy_eV_per_atom": 4.01, "band_gap_eV": 0.0, "states_at_fermi_level_per_eV_per_atom": 0.8, "unenhanced_sommerfeld_coefficient_mJ_per_K2_per_mol_of_atoms": 1.89, "density_g_per_cm3": 5.18, "volume_Å3_per_atom": 20.01, "magnetic_order": "ferrimagnetic", "kind_of_order_is_decided_in_this_method": false, "net_moment_μB_per_formula_unit": 0.06, "dimensions_of_bonding": 3, "is_polar": false, "nearest_neighbours_Å": {"Sc–Co": 2.49, "Sc–Ag": 2.8}, "neighbours": {"Sc1": "4 Ag at 2.92 Å, 2 Co at 3.07 Å and 8 Sc (2 at 3.25 and 6 at 3.31 Å)", "Sc2": "1 Co at 2.49 Å, 4 Ag (2 at 2.91 and 2 at 3.25 Å) and 8 Sc at 3.18 to 3.39 Å", "Sc3": "2 Co at 2.78 Å, 4 Ag (3 at 2.80 to 2.99 and 1 at 3.40 Å) and 7 Sc at 2.99 to 3.39 Å", "Co": "8 Sc (2 at 2.49, 4 at 2.78 and 2 at 3.07 Å) [cube]", "Ag": "10 Sc at 2.80 to 3.40 Å"}, "shortest_distances_of_other_pairs_Å": {"Ag–Ag": 3.46, "Co–Ag": 3.68}, "lowest_mixture_of_other_formulas": [{"formula": "Sc2CoAg", "space_group": "P4/mmm", "share_of_atoms": 0.5, "formation_energy_eV_per_atom": -0.314, "structure_is_from": "Alexandria"}, {"formula": "Sc2Ag", "space_group": "Fd-3m", "share_of_atoms": 0.375, "formation_energy_eV_per_atom": -0.195, "structure_is_from": "Alexandria"}, {"formula": "Sc", "share_of_atoms": 0.125}], "energy_above_that_mixture_meV_per_atom": 47}, "structure": {"cell": {"a": 6.131, "b": 11.121, "c": 4.697}, "sites": [["Sc", "2a", 0, 0, 0], ["Sc", "4g", 0.1346, 0.2883, 0], ["Sc", "4h", 0.1652, 0.5987, 0.5], ["Co", "2c", 0, 0.5, 0], ["Ag", "4h", 0.1159, 0.8583, 0.5]], "relaxed_in": "r²SCAN", "before_relaxation": {"source": "a calculated one from the Alexandria database", "space_group": "Pbam", "cell": {"a": 6.274, "b": 11.013, "c": 4.675}, "sites": [["Sc", "2a", 0, 0, 0], ["Sc", "4g", 0.1319, 0.2917, 0], ["Sc", "4h", 0.1678, 0.5937, 0.5], ["Co", "2c", 0, 0.5, 0], ["Ag", "4h", 0.1073, 0.8525, 0.5]]}}, "notes_on_the_results": {"notes": ["Another order lies about as low in the rougher runs, and the net moment is small, so the kind of order isn't decided."]}, "run_times": {"relaxation_and_ground_state": ["The learned potential PET-OMat, first guess at the structure, which DFT may not use (16 atoms): 9 s on 4 vCPUs (AMD EPYC).", "r²SCAN single point, 2 runs (16 atoms): 39 s (96 k-points, light settings) and 66 s (36 k-points, spin-polarised) on 4 vCPUs (Intel Xeon).", "r²SCAN single point, 16 runs (spin-polarised): from 15 s (16 atoms, 96 k-points, light settings) to 3.6 min (64 atoms, 80 k-points) on 16 vCPUs, summing to 20 min.", "r²SCAN relaxation (16 atoms, 120 k-points, spin-polarised, 6 steps): 1.9 min on 16 vCPUs (Intel Xeon).", "r²SCAN single point with band energies (16 atoms, 320 k-points, bands at 150 k-points, spin-polarised): 83 s on 16 vCPUs (Intel Xeon).", "Together these used 6.3 vCPU-hours."]}}